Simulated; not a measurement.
{"material": "Two layers of ZrSe₂, antiparallel, at −2% biaxial strain", "series": ["Two layers of ZrSe₂, antiparallel: the biaxial strain changes"], "method": "Plane-wave PAW DFT in VASP, with static nuclei and a dipole correction, for a free-standing stack. It's relaxed in r²SCAN+rVV10 at 380 eV and 12×12 k-points, and again in each of rev-vdW-DF2, optB86b-vdW and LDA, on that method's own lattice. The lattice is the lone layer's, with the stated strain (positive is tensile). HSE06-D3(BJ) gives single points on the r²SCAN+rVV10 structures, at 350 eV and 9×9 k-points. Levels are generalised Kohn–Sham ones, on the mesh and the lines of symmetry, or for HSE06 on its mesh and at the main method's edges and valleys. Spin–orbit coupling is left out unless it's named, and starts with spin were tried in r²SCAN+rVV10. Each layer's type of structure is assumed, and it may never have been made in that form. The whole upper layer is shifted along the cell's long diagonal, and at each shift only its mean place in the plane is held. Each stacking keeps its symmetry, which in the hollows is threefold. Barriers and stresses are read from a Fourier series through those energies and slopes. Real bilayers switch by moving their walls, so the barrier gives no coercive field. Where a gap is closed, or so small that the smearing lets charge cross it, those k-points are too few. So unless a doubt says otherwise, the levels there, and any step and moved electrons, are from single points with 30×30 k-points and a smearing of 0.01 eV. Two hollows whose steps are subtracted share those settings. A stacking's energy is also from those points if both it and the first hollow have one. The structures, modes, binding energies, sliding curves and barriers keep the usual settings. The FFT grids are set by hand, so that compared runs share them, and VASP warns wherever one is under its accurate size.", "definitions": "In the eclipsed stacking the facing anions lie over each other, and the hollow ones are a third and two thirds of the cell's long diagonal from it. A stacking's letters are its planes' sites from the bottom, with capitals for the anions and a space between layers. Two layers are parallel if the sites run the same way from the first plane of each to its second. The binding energy is against the layers alone on the same lattice, per area of one interface, and a spacing is between the facing planes of atoms. The potential's step is the electrostatic potential in the vacuum above less that below, and so is positive where the dipole points up. An electron's vacuum level is that much higher below than above. The polarisation is the dipole per area, which is ε₀ times the step. The moved electrons are those that cross the middle of a gap as the layers are put together.", "known_errors": ["Against measurements, r²SCAN+rVV10's mean absolute error, as a share of their mean, is 16% for the steps of BN's and four dichalcogenides' parallel stacks of 2 to 6 layers (chiefly Wang et al., arXiv:2108.07659, and Cao et al., arXiv:2407.20303; 14 values, mostly too low; 18% in changes between like cases, with 13 of 16 the right way; mark met); 2.8% for a BN bilayer's steps up to 1.7 GPa (arXiv:2609.30491; 5 values, mostly too high; 13% in changes between like cases, with 10 of 10 the right way; mark met); 6% for the splittings at K between the layers of WSe₂ (2 values; 36% in changes between like cases, with 1 of 1 the right way; mark met); 7% for bilayers' shear modes (10 values, mostly too low; 29% in changes between like cases, with 4 of 4 the right way; mark met); 6% for their breathing modes (7 values, mostly too low; 48% in changes between like cases, with 5 of 5 the right way; mark met); 51% for a shear wall's width in WS₂ (Weston et al., arXiv:1911.12664, who don't define it; 1 value, too high; mark missed); 0.3% for hexagonal layers' lattice constants, against their bulk crystals' (11 values, mostly too high; 2.2% in changes between like cases, with 53 of 53 the right way; mark met); 1.6% for the distances between layers' middles, against their bulk crystals' (13 values, mostly too high; 3.4% in changes between like cases, with 67 of 67 the right way; mark met). The marks are our own, and were set beforehand.", "Barriers and binding energies weren't checked against measurements. In an early sample of these bilayers, the bridge's energy differs from the RPA's by 6% (40 cases, and 30% at worst) in r²SCAN+rVV10, and by 77% (40 cases, mostly above, and 124% at worst) in HSE06-D3(BJ). Neither the RPA nor HSE06-D3(BJ) has its own spacings, on which that energy depends steeply.", "The LDA has no long-range dispersion. Its binding energies in an early sample of bilayers differ from r²SCAN+rVV10's by 34% (144 cases, mostly below, and 50% at worst).", "In an early sample, Quantum ESPRESSO differs from VASP by 7% (47 cases, mostly below, and at worst −9.9 against +1.9 mV) in the step, and 11% (56 cases, mostly below, and 18% at worst) in the bridge's energy. Each such percentage is the sum of the differences' sizes over the sum of the values'. A later case can differ by more than the sample's worst.", "A Janus layer's own step differs between the codes through Quantum ESPRESSO's potentials, which were made for PBE. In one MoSSe layer its step is 11% under VASP's with PseudoDojo's and 5% over with SG15's, while harder potentials move VASP's by under 2%.", "Band edges and gaps weren't checked against measurements. These methods' gaps, HSE06's included, are usually under a free layer's quasiparticle gap."], "doubts": ["Some of these results are doubtful; see the notes after them."], "layers_from_the_bottom": [{"layer": "ZrSe₂", "structure": "octahedral (T)", "r²SCAN+rVV10": {"own_lattice_constant_A": 3.791, "strain_percent": -2.0, "size_of_its_own_step_V": 0.0}}], "symmetry": "The two hollow stackings are each other's mirror images, with the same energy and opposite dipoles. So only the first is listed, and the bridge and the eclipsed stacking have no vertical dipole.", "lattice_constant_A": {"r²SCAN+rVV10": 3.716, "rev-vdW-DF2": 3.693, "optB86b-vdW": 3.688}, "binding_energy_in_the_lower_hollow_meV_per_A2": {"r²SCAN+rVV10": 17.38}, "sliding_between_the_hollows": {"change_in_the_step_from_the_first_to_the_second_mV": {"r²SCAN+rVV10": -155.8, "rev-vdW-DF2": -209.8, "optB86b-vdW": -206.6, "HSE06-D3(BJ)": -137.8}, "methods_agree_on_that_change's_sign": "yes", "barrier_from_the_lower_hollow_meV_per_cell": {"r²SCAN+rVV10": 12.59}, "barrier_from_the_lower_hollow_meV_per_A2": {"r²SCAN+rVV10": 1.053}, "largest_shear_stress_out_of_the_lower_hollow_MPa": {"r²SCAN+rVV10": 246.0}}, "lone_wall_between_opposite_domains": {"model": "These are worked out from each method's sliding curve and the layer's stiffness, by the continuum Frenkel–Kontorova model of two flat sheets that share the strain, and not from a cell with a wall in it. A shear wall runs along the slip, and a tensile one across it. The width is the slip over its steepest gradient.", "layer's_C11_and_C12_N_per_m": {"r²SCAN+rVV10": [81.5, 18.0], "rev-vdW-DF2": [75.6, 17.0], "optB86b-vdW": [76.1, 17.3]}, "shear_wall's_energy_eV_per_nm": {"r²SCAN+rVV10": 0.65, "optB86b-vdW": 0.625}, "shear_wall's_width_nm": {"r²SCAN+rVV10": 4.65, "optB86b-vdW": 4.42}, "tensile_wall's_energy_eV_per_nm": {"r²SCAN+rVV10": 1.042, "optB86b-vdW": 1.005}, "tensile_wall's_width_nm": {"r²SCAN+rVV10": 7.45, "optB86b-vdW": 7.12}}, "r²SCAN+rVV10_along_the_long_diagonal": {"energy_meV_per_cell": [68.54, 40.91, 0.0, 7.08, 12.59], "spacing_A": [3.671, 3.444, 3.163, 3.204, 3.24], "potential's_step_mV": [0.0, 17.1, 77.9, 53.2, 0.0]}, "r²SCAN+rVV10_structure_in_the_first_hollow": {"cell_A": [[3.2178, -1.8578, 0.0], [3.2178, 1.8578, 0.0], [0.0, 0.0, 24.0]], "fractional_positions": {"Se": "0.0000 0.0000 0.3006; 0.6667 0.6667 0.4341; 0.0000 0.0000 0.5659; 0.3333 0.3333 0.6994", "Zr": "0.3333 0.3333 0.3673; 0.6667 0.6667 0.6327"}}, "notes_on_the_results": {"doubts": ["In rev-vdW-DF2, rev-vdW-DF2 with spin–orbit coupling, optB86b-vdW and LDA the gap in the first hollow is under 0.15 eV, or closed (bands that overlap can show as a negative gap, or as a small positive one). So small a gap is rough, since the k-mesh and the smearing can move it by a few hundredths of an eV or more.", "In LDA at least one stacking is a semimetal, so the barriers, and any energies from the usual k-points, are rough. "]}, "run_times": ["r²SCAN+rVV10 relaxation in VASP, 8 runs (3 to 6 atoms): 52 to 288 s each on 8 vCPUs (AMD EPYC, Intel Xeon).", "r²SCAN+rVV10 relaxation in VASP, 4 runs (6 atoms): 269 to 640 s each on 16 vCPUs (AMD EPYC, Intel Xeon).", "r²SCAN+rVV10 single point and bands in VASP (6 atoms): 111 s on 16 vCPUs (AMD EPYC).", "r²SCAN+rVV10 single points in VASP (6 atoms): 434 s on 8 vCPUs (AMD EPYC).", "rev-vdW-DF2 relaxation in VASP, 10 runs (3 to 6 atoms): 28 to 320 s each on 8 vCPUs (AMD EPYC, Intel Xeon).", "rev-vdW-DF2 single point and bands in VASP (6 atoms): 95 s on 8 vCPUs (AMD EPYC).", "rev-vdW-DF2 single point and bands with spin–orbit coupling in VASP (6 atoms): 239 s on 16 vCPUs (Intel Xeon).", "rev-vdW-DF2 single point and bands in VASP (6 atoms): 98 s on 32 vCPUs (AMD EPYC).", "rev-vdW-DF2 single point and bands with spin–orbit coupling in VASP (6 atoms): 318 s on 32 vCPUs (AMD EPYC).", "rev-vdW-DF2 single points in VASP (6 atoms): 168 s on 8 vCPUs (AMD EPYC).", "optB86b-vdW relaxation in VASP, 10 runs (3 to 6 atoms): 35 to 318 s each on 8 vCPUs (AMD EPYC, Intel Xeon).", "optB86b-vdW single point and bands in VASP (6 atoms): 101 s on 8 vCPUs (AMD EPYC).", "optB86b-vdW single point and bands in VASP (6 atoms): 93 s on 32 vCPUs (Intel Xeon).", "optB86b-vdW single points in VASP (6 atoms): 251 s on 8 vCPUs (AMD EPYC).", "LDA relaxation in VASP, 10 runs (3 to 6 atoms): 25 to 366 s each on 8 vCPUs (AMD EPYC, Intel Xeon).", "LDA single point and bands in VASP (6 atoms): 110 s on 8 vCPUs (AMD EPYC).", "LDA single point and bands in VASP (6 atoms): 40 s on 32 vCPUs (AMD EPYC).", "LDA single points in VASP (6 atoms): 239 s on 8 vCPUs (AMD EPYC).", "HSE06-D3(BJ) single point in VASP, 3 runs (6 atoms): 527 to 1,235 s each on 32 vCPUs (AMD EPYC).", "r²SCAN+rVV10 single points with spin in VASP (6 atoms): 333 s on 8 vCPUs (AMD EPYC).", "r²SCAN+rVV10 single points of the layers, together and alone, in VASP (6 atoms): 180 s on 8 vCPUs (Intel Xeon)."]}